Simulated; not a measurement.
{"formula": "NaLiHgBr4", "space_group": "Imma", "property": "Bader charges", "method": {"name": "r²SCAN+rVV10, with Bader's analysis of the density", "program": "our DFT code", "known_error": "In our tests on over 100 crystals, our DFT code's and VASP's mean charges of an element differed by 0.01 e in the median, and by about 0.3 e at most, in perchlorates, where our DFT code's match a calculation with all the electrons."}, "notes": ["A Bader charge is not an oxidation state: in a salt it's usually smaller, and in an alloy it also counts how the atoms share the space.", "Our own script averages the atoms' charges, and gives any maximum of the density on a bond between two like atoms of a non-metal or metalloid to those atoms.", "The values leave out spin–orbit coupling.", "The remaining notes are on the crystal's structure and ground state.", "The gap of a halide in r²SCAN+rVV10 is typically 25 to 35% too narrow, by our tests.", "With spin–orbit coupling a gap in r²SCAN+rVV10 is usually too narrow, so it needn't be nearer the real one than the gap without."], "structure": {"cell": {"a": 8.127, "b": 8.217, "c": 11.587}, "sites": [["Na", "4c", 0.25, 0.25, 0.25], ["Li", "4a", 0, 0, 0], ["Hg", "4e", 0, 0.25, 0.6264], ["Br", "8h", 0, 0.0056, 0.234], ["Br", "8i", 0.2301, 0.25, 1.0011]], "relaxed_in": "r²SCAN+rVV10", "starting_structure": "a calculated one from the Alexandria database"}, "values": {"mean_charges_e": {"Na": 0.86, "Li": 0.91, "Hg": 0.75, "Br": -0.63}, "mean_basin_volumes_Å3": {"Na": 9.0, "Li": 4.0, "Hg": 26.6, "Br": 38.5}}, "ground_state": {"method": "r²SCAN+rVV10", "program": "our DFT code", "energy_above_hull_meV_per_atom": 34, "magnetic_order": "none"}, "run_times": {"this_property": ["Our DFT code, r²SCAN+rVV10 single point with Bader charges (14 atoms, 5×5×5 k-mesh): 10 s on 16 vCPUs (Intel Xeon)."]}}